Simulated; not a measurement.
{"formula": "Sr3CrSbO7", "space_group": "I4mm", "property": "infrared spectrum", "method": {"name": "r²SCAN+U (U = 1 eV on Cr), from the harmonic vibrations at Γ and the Born charges, with those charges from Berry phases, and with the electronic permittivity in HSE06", "program": "dft", "known_error": "In our tests of r²SCAN on 200 measured infrared and Raman lines of 41 crystals, half of the frequencies were within 1.6% and nine in ten within 7%, soft ones worst, but no intensity was compared with a measurement; none of those tests was on a magnet."}, "notes": ["In our tests HSE06's electronic permittivity was 5% below the measured one in MnO, and 7 to 25% below PBEsol+U's in four oxides.", "By symmetry, the optical modes are 2B1, seen in Raman spectra alone; and 9A1 + 11E, seen in both Raman and infrared spectra.", "Only a few kinds of bond are examined in naming a mode's motion, so it may also stretch others.", "The magnetic order has less symmetry than the atoms, and the modes are averaged over its domains, so any splitting that it causes is left out.", "The lines are at their harmonic, transverse frequencies. Stability away from Γ wasn't calculated. Intensities are areas, averaged over directions and for a mole of the formula as it's written. A relative one has the largest as 100, and is null where symmetry forbids the line. Brackets give the direction of the field that is absorbed. Only the main shares of the kinetic energy are given.", "The values leave out spin–orbit coupling.", "The remaining notes are on the crystal's structure and ground state.", "In our tests on oxides, the gap in r²SCAN with a U missed measured ones by 0.5 eV on average, and was about as often too wide as too narrow.", "r²SCAN+U can choose the wrong magnetic order, or give one to a crystal that really has none."], "caution": "Some of these results are doubtful; see the notes after them.", "values": {"infrared_active_lines": 20, "strongest_line_cm-1": 542, "its_intensity_km_per_mol": 1551, "total_intensity_km_per_mol": 9401, "highest_polar_longitudinal_frequency_cm-1": 813, "lines": [{"frequency_cm-1": 79, "symmetry": "E (⊥ c)", "relative_intensity": 1, "raman_active": true, "kinetic_energy": "Sr 62%, Sb 17%, O 15%"}, {"frequency_cm-1": 104, "symmetry": "E (⊥ c)", "relative_intensity": 1, "raman_active": true, "kinetic_energy": "Sr 95%"}, {"frequency_cm-1": 126, "symmetry": "A1 (∥ c)", "relative_intensity": 14, "raman_active": true, "kinetic_energy": "Sr 43%, Sb 30%, O 24%"}, {"frequency_cm-1": 128, "symmetry": "E (⊥ c)", "relative_intensity": 19, "raman_active": true, "kinetic_energy": "Sr 64%, Sb 23%"}, {"frequency_cm-1": 166, "symmetry": "E (⊥ c)", "relative_intensity": 47, "raman_active": true, "kinetic_energy": "O 49%, Sr 26%, Cr 24%"}, {"frequency_cm-1": 179, "symmetry": "A1 (∥ c)", "relative_intensity": 0, "raman_active": true, "kinetic_energy": "Sr 80%"}, {"frequency_cm-1": 206, "symmetry": "A1 (∥ c)", "relative_intensity": 3, "raman_active": true, "kinetic_energy": "Sr 93%"}, {"frequency_cm-1": 220, "symmetry": "A1 (∥ c)", "relative_intensity": 7, "raman_active": true, "kinetic_energy": "Cr 51%, Sr 29%, O 20%"}, {"frequency_cm-1": 230, "symmetry": "E (⊥ c)", "relative_intensity": 1, "raman_active": true, "kinetic_energy": "O 98%"}, {"frequency_cm-1": 248, "symmetry": "B1", "relative_intensity": null, "raman_active": true, "kinetic_energy": "O 100%"}, {"frequency_cm-1": 252, "symmetry": "E (⊥ c)", "relative_intensity": 5, "raman_active": true, "kinetic_energy": "O 87%"}, {"frequency_cm-1": 270, "symmetry": "E (⊥ c)", "relative_intensity": 61, "raman_active": true, "kinetic_energy": "O 74%"}, {"frequency_cm-1": 284, "symmetry": "E (⊥ c)", "relative_intensity": 33, "raman_active": true, "kinetic_energy": "O 88%"}, {"frequency_cm-1": 324, "symmetry": "B1", "relative_intensity": null, "raman_active": true, "kinetic_energy": "O 100%"}, {"frequency_cm-1": 354, "symmetry": "A1 (∥ c)", "relative_intensity": 51, "raman_active": true, "kinetic_energy": "O 70%, Sb 22%"}, {"frequency_cm-1": 376, "symmetry": "E (⊥ c)", "relative_intensity": 76, "raman_active": true, "kinetic_energy": "O 70%, Cr 30%"}, {"frequency_cm-1": 458, "symmetry": "A1 (∥ c)", "relative_intensity": 14, "raman_active": true, "kinetic_energy": "O 82%, Cr 15%"}, {"frequency_cm-1": 542, "symmetry": "E (⊥ c)", "relative_intensity": 100, "raman_active": true, "kinetic_energy": "O 89%", "motion": "stretches Cr–O"}, {"frequency_cm-1": 583, "symmetry": "A1 (∥ c)", "relative_intensity": 64, "raman_active": true, "kinetic_energy": "O 94%", "motion": "stretches Cr–O"}, {"frequency_cm-1": 620, "symmetry": "A1 (∥ c)", "relative_intensity": 2, "raman_active": true, "kinetic_energy": "O 92%", "motion": "stretches Sb–O"}, {"frequency_cm-1": 739, "symmetry": "A1 (∥ c)", "relative_intensity": 13, "raman_active": true, "kinetic_energy": "O 92%", "motion": "stretches Sb–O and Cr–O"}, {"frequency_cm-1": 746, "symmetry": "E (⊥ c)", "relative_intensity": 93, "raman_active": true, "kinetic_energy": "O 95%", "motion": "stretches Sb–O"}]}, "structure": {"cell": {"a": 3.942, "c": 20.743}, "sites": [["Sr", "2a", 0, 0, 0], ["Sr", "2a", 0, 0, 0.1628], ["Sr", "2a", 0, 0, 0.3712], ["Cr", "2a", 0, 0, 0.5773], ["Sb", "2a", 0, 0, 0.7765], ["O", "2a", 0, 0, 0.483], ["O", "2a", 0, 0, 0.6845], ["O", "2a", 0, 0, 0.8719], ["O", "4b", 0, 0.5, 0.0828], ["O", "4b", 0, 0.5, 0.2808]], "relaxed_in": "r²SCAN+U (U = 1 eV on Cr)", "starting_structure": "a calculated one, made by putting other elements into a structure from the Materials Project or the Crystallography Open Database and relaxing it with the learned potential PET-OMat"}, "ground_state": {"method": "r²SCAN+U", "program": "dft", "energy_above_hull_meV_per_atom": 22, "magnetic_order": "antiferromagnetic"}, "notes_on_the_results": {"notes": ["The second strongest line, at 746 cm⁻¹, is 93% as strong as the strongest, so a small error could make them change places.", "The Born charges, as means over directions and each element's atoms, are 2.50 for Sr, 3.44 for Cr, 4.95 for Sb and −2.27 for O. A line's dipole needn't follow from the mean Born charges, since their principal values run from −3.84 to −1.51 for O."]}, "run_times": {"this_property": ["r²SCAN+U finite-difference Γ-point phonons with their ground state (24 atoms, 72 k-points, spin-polarised): 13 min on 16 vCPUs (AMD EPYC).", "r²SCAN+U single point with Berry-phase polarisation, 31 runs (24 atoms, 7×7×7 k-mesh, spin-polarised): 45 s to 5.7 min each on 16 vCPUs, summing to 52 min.", "HSE06 single point (24 atoms, 36 k-points, spin-polarised): 87 s on 16 vCPUs (AMD EPYC).", "HSE06 DFPT permittivity and Born charges with their ground state (24 atoms, 36 k-points, further k-points of its own for the field's response, spin-polarised): 6.4 min on 32 vCPUs (AMD EPYC).", "Together these used 21 vCPU-hours."]}}